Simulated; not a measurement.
{"formula": "MgCdO2", "space_group": "Pmmn", "property": "orbital make-up of the electronic states", "method": {"name": "r²SCAN, with Löwdin's projections of the states", "program": "our DFT code", "known_error": "In our tests on 61 crystals, our DFT code and VASP agreed within 0.05 eV on a centre and 1 point on a share nine times in ten, but another choice of orbitals often changes a share by 10 to 60% of itself, and typically moves a centre by 0.1 eV, or by 0.3 for an early metal's d and 0.7 for a metal's p."}, "notes": ["Our DFT code projects the states on free atoms' orbitals, made orthogonal by Löwdin's method, and our own script averages over energy, so counts and shares are approximate.", "A shell's centre is the mean energy of the middle 80% of its filled states, over all its element's atoms, and its marks are the means around their 10% and 90% points. Its count includes its share of the bonds, so a formally empty shell has one too.", "What a shell has below the lowest energy that is counted, as in the 2s bands of N, O and F, is left out, so its count can be short.", "In our tests against measurement (in arXiv:1505.05245 and arXiv:2007.11150), r²SCAN put the d states of Zn and Cd 1.6 to 3.2 eV too high.", "Energies are from the valence-band top, and states are counted down to −12 eV, or −17 for Cd 4d. A shell may have gaps between its marks, so its centre is a mean and needn't be a level. Weight in a distant band can pull a mark far out, and the centre too.", "The shares of the highest filled and the lowest empty state are means over any states that are degenerate with them. Those within 0.3 eV can differ, since a flatter band nearby can outweigh that state.", "The remaining notes are on the crystal's structure and ground state.", "The gap of an oxide of Zn, Cd, In or tetravalent Sn in r²SCAN is often half the real one."], "caution": "Some of these results are doubtful; see the notes after them.", "values": {"filled_shells": {"Cd 4d": {"electrons_per_atom": 9.9, "centre_eV": -6.86, "lower_mark_eV": -7.4, "upper_mark_eV": -5.1}, "O 2p": {"electrons_per_atom": 5.4, "centre_eV": -2.17, "lower_mark_eV": -4.9, "upper_mark_eV": -0.6}}, "shares_within_0.3_eV_of_the_valence_band_top_percent": {"O 2p": 86, "Cd 4d": 11, "the rest": 2}, "shares_within_0.3_eV_of_the_conduction_band_bottom_percent": {"O 2p": 17, "the rest": 83}, "shares_of_the_highest_filled_state_percent": {"O 2p": 87, "Cd 4d": 11, "the rest": 2}, "shares_of_the_lowest_empty_state_percent": {"O 2p": 11, "the rest": 89}}, "structure": {"origin_choice": 2, "cell": {"a": 3.12, "b": 4.499, "c": 6.416}, "sites": [["Mg", "2a", 0.25, 0.25, 0.115], ["Cd", "2a", 0.25, 0.25, 0.6302], ["O", "2b", 0.25, 0.75, 0.101], ["O", "2b", 0.25, 0.75, 0.6537]], "relaxed_in": "r²SCAN", "starting_structure": "a calculated one from the Open Quantum Materials Database"}, "ground_state": {"method": "r²SCAN", "program": "our DFT code", "energy_above_hull_meV_per_atom": 69, "magnetic_order": "none"}, "notes_on_the_results": {"notes": ["The rest of the states lies in shells that aren't named, such as most elements' outer s, or in no orbital, as between the atoms. At the conduction-band bottom it is so large that the named shells are a poor description. Most metals' empty p shells aren't projected on, so their neighbours' counts and shares take in part of that weight.", "The remaining notes are on the crystal's structure and ground state.", "Another structure of this formula, one from OQMD in space group R-3m, lies 10 meV per atom below the crystal."]}, "run_times": {"this_property": ["Our DFT code, r²SCAN single point with density of states (8 atoms, 192 k-points, 2,106-point k-mesh for the density of states): 10 s on 16 vCPUs (AMD EPYC)."]}}